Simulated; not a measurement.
{"formula": "Cu(C7H7N2)2(SO4)2·10H2O", "space_group": "P-1", "property": "a calculation that gave no result", "of": {"calculation": "magnetocrystalline anisotropy", "settings": {"functional": "r2SCAN", "self-consistent": false}}, "method": {"name": "magnetocrystalline anisotropy, for the crystal as relaxed in r²SCAN+rVV10", "program": "dft"}, "notes": ["The remaining notes are on the crystal's structure and ground state.", "r²SCAN binds monovalent Cu in oxides too weakly against divalent Cu and the metal, by about 0.1 eV for each Cu atom in our test against measurement. So it makes Cu₂O unstable against CuO and Cu, though the real one is stable.", "Without a U, the gap in r²SCAN+rVV10 of a compound with moments on an open d shell can be several times too narrow.", "r²SCAN+rVV10 can choose the wrong magnetic order, or give one to a crystal that really has none."], "caution": "The crystal's structure or ground state is in some doubt; see the notes after the results.", "structure": {"cell": {"a": 6.647, "b": 8.076, "c": 12.057, "alpha": 84.6, "beta": 80.49, "gamma": 86.82}, "sites": [["N", "2i", 0.2599, 0.8743, 0.6757], ["N", "2i", 0.3211, 0.8048, 0.5028], ["H", "2i", -0.0129, 0.5551, 0.8341], ["H", "2i", 0.0316, 0.6952, 0.9773], ["H", "2i", 0.0692, 0.7098, 0.1034], ["H", "2i", 0.0954, 0.42, 0.5594], ["H", "2i", 0.1365, 0.2124, 0.7196], ["H", "2i", 0.1586, 0.3428, 0.3636], ["H", "2i", 0.2142, 0.5364, 0.8534], ["H", "2i", 0.2225, 0.9499, 0.1537], ["H", "2i", 0.2149, 0.1392, 0.1101], ["H", "2i", 0.252, 0.8697, 0.7619], ["H", "2i", 0.2641, 0.0514, 0.3203], ["H", "2i", 0.3636, 0.6255, 0.64], ["H", "2i", 0.3583, 0.729, 0.4364], ["H", "2i", 0.3988, 0.0481, 0.8601], ["H", "2i", 0.4131, 0.8669, 0.9162], ["H", "2i", 0.4024, 0.329, 0.9846], ["H", "2i", 0.4313, 0.3778, 0.1017], ["Cu", "1a", 0, 0, 0], ["C", "2i", 0.1423, 0.2927, 0.5431], ["C", "2i", 0.1647, 0.178, 0.6336], ["C", "2i", 0.1773, 0.2481, 0.4315], ["C", "2i", 0.2252, 0.0168, 0.6079], ["C", "2i", 0.2376, 0.087, 0.406], ["C", "2i", 0.2624, 0.972, 0.4965], ["C", "2i", 0.3183, 0.7506, 0.6106], ["O", "2i", -0.0092, 0.7597, 0.0451], ["O", "2i", 0.0949, 0.6134, 0.8579], ["O", "2i", 0.1286, 0.0416, 0.1312], ["O", "2i", 0.1729, 0.596, 0.2092], ["O", "2i", 0.3168, 0.9513, 0.8882], ["O", "2i", 0.4023, 0.8202, 0.1998], ["O", "2i", 0.3953, 0.2838, 0.0635], ["O", "2i", 0.4122, 0.5879, 0.3424], ["O", "2i", 0.4656, 0.4519, 0.8537], ["S", "2i", 0.3793, 0.6381, 0.2262]], "relaxed_in": "r²SCAN+rVV10", "starting_structure": "a measured one from the Crystallography Open Database"}, "ground_state": {"method": "r²SCAN+rVV10", "program": "dft", "energy_above_hull_meV_per_atom": 115, "magnetic_order": "ferromagnetic", "kind_of_order_is_decided_in_this_method": false}, "notes_on_the_results": {"notes": ["The anisotropy is not settled, since second variation couldn't be solved, and self-consistent runs alone aren't made for an order of so low a symmetry. The finest k-mesh has 18 points, with a smearing of 0.05 eV.", "The remaining notes are on the crystal's structure and ground state.", "Its volume ends 6% smaller than in the measured structure from which it began. The calculation leaves out thermal and zero-point expansion.", "The magnetic order is undecided, since the lowest states are too close to rank with confidence."]}, "run_times": {"this_calculation": ["r²SCAN single point with force-theorem magnetic anisotropy, stopped by an error (73 atoms, 18 k-points, spin-polarised): 1.8 min on 16 vCPUs (AMD EPYC).", "r²SCAN single point (73 atoms, 18 k-points, spin-polarised): 51 s on 16 vCPUs (Intel Xeon).", "pymatgen, Ewald sums of magnetic dipoles: 1 s on 4 vCPUs (AMD EPYC).", "Together these used 42 vCPU-minutes."]}}